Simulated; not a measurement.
{"formula": "TiVB2", "space_group": "Amm2", "property": "Bader charges", "method": {"name": "r²SCAN, with Bader's analysis of the density", "program": "our DFT code", "known_error": "In our tests on over 100 crystals, our DFT code's and VASP's mean charges of an element differed by 0.01 e in the median, and by about 0.3 e at most, in perchlorates, where our DFT code's match a calculation with all the electrons."}, "notes": ["Sites are numbered by element in the order of the structure's list, and are given only where an element's atoms differ by 0.05 e or more.", "A Bader charge is not an oxidation state: in a salt it's usually smaller, and in an alloy it also counts how the atoms share the space.", "Our own script averages the atoms' charges, and gives any maximum of the density on a bond between two like atoms of a non-metal or metalloid to those atoms.", "Electrons between the atoms, as in an electride, count as an atom's unless the density has a maximum there."], "values": {"mean_charges_e": {"Ti": 1.41, "V": 0.96, "B": -1.18}, "charges_of_unlike_sites_e": {"B1": -1.15, "B2": -1.22}, "mean_basin_volumes_Å3": {"Ti": 8.8, "V": 10.0, "B": 10.0}}, "structure": {"cell": {"a": 2.998, "b": 3.134, "c": 8.284}, "sites": [["Ti", "2a", 0, 0, 0], ["V", "2b", 0.5, 0, 0.2926], ["B", "2a", 0, 0, 0.712], ["B", "2b", 0.5, 0, 0.5937]], "relaxed_in": "r²SCAN", "starting_structure": "a calculated one, made by putting other elements into a structure from the Materials Project or the Crystallography Open Database and relaxing it with the learned potential PET-OMat"}, "ground_state": {"method": "r²SCAN", "program": "our DFT code", "energy_above_hull_meV_per_atom": 17, "magnetic_order": "none"}, "run_times": {"this_property": ["Our DFT code, r²SCAN single point with Bader charges (4 atoms, 5,400 k-points): 31 s on 4 vCPUs (AMD EPYC)."]}}